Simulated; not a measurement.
{"formula": "Zn2Al5", "space_group": "C2/c", "property": "plasma frequency and Fermi velocity", "method": {"name": "r²SCAN", "program": "The DFT code and BoltzTraP2 26.3.1", "known_error": "In our tests on 28 metals, its plasma frequencies missed the measured ones by 13% in the median and were mostly too high, most of all in the magnets Fe and FeSn, at 1.7 and 2.6 times the measured."}, "notes": ["The sums over the Fermi surface are at 300 K, without spin–orbit coupling. The plasma frequency is Drude's, unscreened. All electrons are taken to have one mean free path λ, which isn't calculated. Correlations that make electrons heavier are left out."], "caution": "Some of these results are doubtful; see the notes after them.", "values": {"plasma_frequency_eV": 9.4, "rms_fermi_velocity_1e5_m_per_s": 12.4, "resistivity_times_mean_free_path_1e-16_ohm_m2": 7.4, "lowest_plasma_frequency_eV": 9.06, "highest_plasma_frequency_eV": 9.77, "resistivity_times_mean_free_path_along_best_axis_1e-16_ohm_m2": 7.07, "resistivity_times_mean_free_path_along_worst_axis_1e-16_ohm_m2": 7.87}, "structure": {"cell": {"a": 11.098, "b": 4.766, "c": 8.456, "beta": 92.82}, "sites": [["Zn", "8f", 0.0698, 0.1227, 0.3916], ["Al", "4e", 0, 0.6192, 0.25], ["Al", "8f", 0.1396, 0.3679, 0.0309], ["Al", "8f", 0.2154, 0.1351, 0.6793]], "relaxed_in": "r²SCAN", "starting_structure": "a calculated one from the Alexandria database"}, "ground_state": {"method": "r²SCAN", "program": "dft", "energy_above_hull_meV_per_atom": 81, "magnetic_order": "none"}, "notes_on_the_results": {"notes": ["The plasma frequency is 9.77 eV along b, 9.37 at 7° from a and 9.06 at 7° from the normal to the ab plane, with a root mean square of 9.40. On their own k-mesh, these sums have 0.35 states per eV and atom at the Fermi level.", "The resistivity times λ is 7.07 × 10⁻¹⁶ Ω m² along b, 7.30 at 5° from a and 7.87 at 5° from the normal to the ab plane, with a harmonic mean of 7.40.", "These figures aren't quite converged: between the two densest k-meshes that were used, the lowest, the middle and the highest plasma frequency differ by 0.32, 0.33 and 0.26 eV, and their root mean square by 3%.", "A check of the slopes at some points suggests that the interpolation makes the plasma frequency about 3% too low."]}, "run_times": {"this_property": ["r²SCAN single point with band energies, 22 runs (14 atoms, 225 k-points): from 9 s (bands at 105 k-points) to 43 s (bands at 1,765 k-points) on 16 vCPUs, summing to 10 min.", "BoltzTraP2, band interpolation and Boltzmann transport, 4 runs (14 atoms, 10 bands): from 26 s (264 irreducible k-points) to 47 s (1,990 irreducible k-points) on 4 vCPUs (AMD EPYC), summing to 2.2 min.", "BoltzTraP2, band interpolation and Boltzmann transport, 2 runs (14 atoms, 10 bands): 3.1 min (5,473 irreducible k-points) and 16 min (15,892 irreducible k-points) on 32 vCPUs.", "Together these used 13 vCPU-hours."]}}